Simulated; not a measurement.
{"formula": "LuVO4", "space_group": "I4_1/amd", "property": "core-level shift in X-ray photoemission", "of": {"line": "V 2p", "reference": "vanadium, in space group 229"}, "method": {"name": "r²SCAN without spin–orbit coupling, with a core electron taken out of one atom in a supercell of 48 atoms, and the valence electrons relaxed (ΔSCF). Our own script subtracts the reference crystal's result", "program": "VASP 6.6.1, with our DFT code and pydefect 0.10.1 for a charged supercell's images", "known_error": "In our tests on 16 lines of oxides with a gap, 11 shifts were 0.4 to 1.5 eV above the measured ones, by 1.1 on average, and the others, which were Ti's and those of the narrow-gap Bi₂O₂Se, were up to 0.8 below them."}, "notes": ["The hole leaves the supercell charged. The screening part includes a correction of +0.59 eV for its periodic images, with the electrons' permittivity of 3.9 to 4.6 that our DFT code gives in r²SCAN.", "Counted from the valence band's top, as the known error's measurements of such crystals are too, a shift tells as much of that top as of the atom's charge. Counted from the Fermi level, as most spectra are, the line would lie higher by up to that top's real distance from the conduction band. The top is r²SCAN's, whose error differs between kinds of state, so a small shift between two crystals with unlike tops may be the functional's.", "The f states of Lu are treated as ordinary bands, without spin–orbit coupling or a correction for their correlation. If they lie at the valence band's top, the energy, which is counted from there, is less sure than usual.", "A positive shift is a higher binding energy than the reference's. The initial-state part is from the level's depth in the ground state, and the screening part is positive where the hole is screened less well than in the reference. Satellites, vibrations and surfaces are left out.", "The level's depth is from the crystal's own cell, and the screening part from two runs of the supercell with the same settings, with the hole and without. There the hole's atom is a species of its own, and the others may have softer PAW files.", "The reference was calculated at its measured structure.", "The remaining notes are on the crystal's structure and ground state.", "In our tests on thirteen oxides of pentavalent V, the gap in r²SCAN was from 13% narrower than the measured one to 30% wider, and more often wider."], "structure": {"origin_choice": 2, "cell": {"a": 7.016, "c": 6.215}, "sites": [["Lu", "4a", 0, 0.75, 0.125], ["V", "4b", 0, 0.25, 0.375], ["O", "16h", 0, 0.0631, 0.1996]], "relaxed_in": "r²SCAN", "starting_structure": "a measured one from the Crystallography Open Database"}, "values": {"binding_energy_from_the_valence_band_top_eV": 514.25, "binding_energy_shift_eV": 2.15, "initial_state_part_eV": 0.05, "screening_part_eV": 2.1, "counted_from": "the valence band's top", "reference_counted_from": "the Fermi level"}, "ground_state": {"method": "r²SCAN", "program": "our DFT code", "energy_above_hull_meV_per_atom": 0, "magnetic_order": "none"}, "run_times": {"this_property": ["Our DFT code, r²SCAN DFPT permittivity and Born charges with their ground state (12 atoms, 4×4×4 k-mesh, 4×4×4 k-mesh for the density and further k-points of its own for the field's response): 15 s on 4 vCPUs (AMD EPYC).", "pydefect, image-charge correction: 3 s on 4 vCPUs (AMD EPYC).", "Its runs, timed or not, include those on its reference."]}}